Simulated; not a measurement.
{"formula": "Mg4Pd2Zn3", "space_group": "P-3m1", "property": "relaxed structure and formation energy", "method": {"name": "r²SCAN", "program": "dft", "known_error": "On alloys and other crystals with few anions or none in our tests, it missed measured formation enthalpies by 0.05 eV per atom and volumes by 1.5% on average. Its competing phases and elements may have used any of our builds. Put on one zero, their energies agreed within 0.13 meV per atom in nine of ten, but about one magnetic run in fifty ended in another state."}, "notes": ["The hull is built from a list of measured and predicted phases of these elements, in the same method. Most of those were relaxed by a learned potential and then loosely by DFT, which in a few left the potential's cell as it was.", "In our tests the cohesive energies of 22 transition metals missed by 0.4 eV per atom on average, and a compound carries its elements' errors in proportion.", "The states at the Fermi level are averaged over about 0.1 eV.", "A label such as Mg1 counts that element's sites, in the structure's order.", "The formation energy is relative to hcp Mg, fcc Pd (ferromagnetic in r²SCAN, unlike the real metal; the moments lower that metal by about 10 meV per Pd atom) and hcp Zn.", "Our list of phases has no other structure of this formula, so none was compared."], "structure": {"cell": {"a": 4.464, "c": 8.434}, "sites": [["Mg", "2c", 0, 0, 0.3238], ["Mg", "2d", "1/3", "2/3", 0.1119], ["Pd", "2d", "1/3", "2/3", 0.778], ["Zn", "1a", 0, 0, 0], ["Zn", "2d", "1/3", "2/3", 0.4666]], "relaxed_in": "r²SCAN", "before_relaxation": {"source": "a calculated one from the Alexandria database", "space_group": "P-3m1", "cell": {"a": 4.509, "c": 8.696}, "sites": [["Mg", "2c", 0, 0, 0.3262], ["Mg", "2d", "1/3", "2/3", 0.1264], ["Pd", "2d", "1/3", "2/3", 0.8131], ["Zn", "1a", 0, 0, 0], ["Zn", "2d", "1/3", "2/3", 0.5074]]}}, "values": {"formation_energy_eV_per_atom": -0.371, "energy_above_hull_meV_per_atom": 79, "cohesive_energy_eV_per_atom": 2.53, "band_gap_eV": 0.0, "states_at_fermi_level_per_eV_per_atom": 0.27, "unenhanced_sommerfeld_coefficient_mJ_per_K2_per_mol_of_atoms": 0.65, "density_g_per_cm3": 5.77, "volume_Å3_per_atom": 16.17, "magnetic_order": "none", "dimensions_of_bonding": 3, "is_polar": false, "nearest_neighbours_Å": {"Pd–Zn": 2.63, "Mg–Pd": 2.72, "Mg–Zn": 2.73}, "neighbours": {"Mg1": "3 Pd at 2.72 Å, 7 Zn (1 at 2.73, 3 at 2.84 and 3 at 3.13 Å) and 4 Mg (1 at 2.97 and 3 at 3.14 Å)", "Mg2": "4 Pd (3 at 2.74 and 1 at 2.82 Å), 4 Zn (3 at 2.74 and 1 at 2.99 Å) and 6 Mg (3 at 3.14 and 3 at 3.20 Å)", "Pd": "4 Zn (1 at 2.63 and 3 at 3.19 Å) and 7 Mg (3 at 2.72, 3 at 2.74 and 1 at 2.82 Å)", "Zn1": "8 Mg (2 at 2.73 and 6 at 2.74 Å) and 6 Pd at 3.19 Å", "Zn2": "1 Pd at 2.63 Å, 3 Zn at 2.64 Å and 7 Mg (3 at 2.84, 1 at 2.99 and 3 at 3.13 Å)"}, "lowest_mixture_of_other_formulas": [{"formula": "Mg2PdZn", "space_group": "Cmcm", "share_of_atoms": 0.667, "formation_energy_eV_per_atom": -0.471, "structure_is_by_analogy": true}, {"formula": "Mg2PdZn3", "space_group": "R-3m", "share_of_atoms": 0.333, "formation_energy_eV_per_atom": -0.409, "structure_is_from": "Alexandria"}], "energy_above_that_mixture_meV_per_atom": 79}, "notes_on_the_results": {"notes": ["DFT reaches this structure both by itself and after a learned potential has taken the relaxation's first steps. No distortion of lower symmetry was looked for, except any that an order of spins or orbitals brings, so the crystal may be unstable against one.", "No lower state came from starting with parallel spins."]}, "run_times": {"relaxation_and_ground_state": ["The learned potential PET-MAD, first guess at the structure, which DFT may not use (9 atoms): 11 s on 4 vCPUs (Intel Xeon).", "r²SCAN single point, 6 runs (9 atoms): from 6 s (243 k-points, spin-polarised, light settings) to 13 s (726 k-points) on 4 vCPUs, summing to 57 s.", "r²SCAN relaxation, 3 runs (9 atoms): from 10 s (375 k-points, 6 steps) to 15 s (375 k-points, 11 steps) on 16 vCPUs (AMD EPYC), summing to 37 s.", "r²SCAN relaxation (9 atoms, 108 k-points, 4 steps): 10 s on 4 vCPUs (AMD EPYC).", "r²SCAN single point with band energies (9 atoms, 375 k-points, bands at 208 k-points): 30 s on 16 vCPUs (Intel Xeon).", "Together these used 23 vCPU-minutes."]}}